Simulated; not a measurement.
{"formula": "W3Mo4Cr", "space_group": "P4/mmm", "property": "electric field gradients and quadrupole couplings", "method": {"name": "r²SCAN", "program": "dft", "known_error": "In our tests on 74 crystals, none a known magnet or with a U, 83 quadrupole couplings lay typically 10% from the measured ones, but small ones can be far off, and in four salts with nearly degenerate d orbitals Fe's Mössbauer splittings were mostly 1.6 to 3 times too large."}, "notes": ["The gradients are for atoms at rest. Vzz is the tensor's principal value of largest size. A coupling is the size of eQVzz/h, for the isotope's tabulated quadrupole moment Q (Stone, IAEA, INDC(NDS)-0833, 2021). A site's number counts its element's sites in the structure's order.", "Spin–orbit coupling is left out, which can move the gradients at and beside W. In our tests it moved some heavy elements' by next to nothing, and Bi's in Bi₂Se₃ by over half.", "We haven't compared a gradient at W1 and W2 with measurement, so the known error doesn't cover it.", "The gradients are those of the magnetic state, whose order, uneven filling of the orbitals or slight distortion can give a site a gradient or an asymmetry that the structure's symmetry forbids. Where it makes a site's atoms differ, the largest is given. An NQR line leaves out the hyperfine field of that order, which would split it.", "The remaining notes are on the crystal's structure and ground state.", "r²SCAN puts the magnetic metals Cr, Fe and Co too low in energy beside many of their compounds, so one that has been made can seem unstable, most of all where that element is among its competing phases.", "r²SCAN can give a metal moments that are too large, or that the real one lacks, and can choose the wrong order."], "caution": "The crystal's structure or ground state is in some doubt; see the notes after the results.", "values": {"sites": {"W1": {"Vzz_1e21_V_per_m2": 1.96, "asymmetry": 0.0}, "W2": {"Vzz_1e21_V_per_m2": 1.04, "asymmetry": 0.0}, "Mo1": {"Vzz_1e21_V_per_m2": 1.08, "asymmetry": 0.0, "isotope": "95Mo", "quadrupole_coupling_size_MHz": 0.574, "highest_NQR_line_MHz": 0.172}, "Mo2": {"Vzz_1e21_V_per_m2": -0.68, "asymmetry": 0.0, "isotope": "95Mo", "quadrupole_coupling_size_MHz": 0.364, "highest_NQR_line_MHz": 0.109}, "Cr": {"Vzz_1e21_V_per_m2": -1.37, "asymmetry": 0.0, "Vzz_axis": "along c", "isotope": "53Cr", "quadrupole_coupling_size_MHz": 4.96, "highest_NQR_line_MHz": 2.48}}}, "structure": {"cell": {"a": 3.13, "c": 12.48}, "sites": [["W", "1a", 0, 0, 0], ["W", "2g", 0, 0, 0.255], ["Mo", "2h", 0.5, 0.5, 0.1272], ["Mo", "2h", 0.5, 0.5, 0.3812], ["Cr", "1b", 0, 0, 0.5]], "relaxed_in": "r²SCAN", "starting_structure": "a calculated one from the Alexandria database"}, "ground_state": {"method": "r²SCAN", "program": "dft", "energy_above_hull_meV_per_atom": 74, "magnetic_order": "ferromagnetic", "kind_of_order_is_decided_in_this_method": false}, "notes_on_the_results": {"notes": ["By Löwdin's projections, Cr's d orbitals hold 5.13 electrons, and dxy + dx²−y² − (dxz + dyz)/2 − dz² is −0.04, with z along the axis of Vzz. These counts move charge from anions to cations, so they compare only between sites with like neighbours, and to about 0.03 electron. A positive imbalance makes Vzz more positive, but uneven p orbitals, which aren't counted, often outweigh it.", "At W1, W2, Mo1 and Mo2, a coarser mesh of k-points may change the gradient by up to a quarter, or by 0.04 × 10²¹ V/m² where it is small.", "The remaining notes are on the crystal's structure and ground state.", "The magnetic order is undecided, since the lowest states are too close to rank with confidence."]}, "run_times": {"this_property": ["r²SCAN single point with electric field gradients, 2 runs (8 atoms, spin-polarised): 45 s (1,536 k-points) and 1.8 min (3,200 k-points) on 16 vCPUs (AMD EPYC).", "r²SCAN single point (8 atoms, 726 k-points, spin-polarised): 1.9 min on 4 vCPUs (AMD EPYC).", "Together these used 49 vCPU-minutes."]}}